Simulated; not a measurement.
{"film": "amorphous InGaZnO₄", "guest": "Cs", "charge": "+1", "method": "Plane-wave PAW DFT in our DFT code, at Γ, in fixed periodic cells with one added atom of the guest. Many starts were proposed by a learned potential, and r²SCAN found every structure here, with a cutoff of 330 eV, coarse grids and a held total spin. Energies are single points at those structures, with a free spin and the program's search for lower electronic states, in r²SCAN, r²SCAN+rVV10 and PBEsol at 570 eV, and in HSE06 and DD-PBE0 at 510 eV. (The cutoffs are smooth, and the program's warnings quote their upper ends, 10% higher.) Another method may prefer another site, spin or path than r²SCAN's. DD-PBE0 is PBE0 with 1/ε∞ of exact exchange, here 0.25. A full shell with a wide gap was tested for a magnetic state only in r²SCAN. There is no spin–orbit coupling, and no thermal or zero-point term. A cell's highest filled and lowest empty Kohn–Sham levels are given where they lie at the guest, shifted for its images, which can put them outside the gap.", "cells": "The film is modelled by 6 periodic cells, with no surface, which were chosen from 8 for a low energy and a wide gap. First the learned potential PET-MAD-S 1.6 quenched them from the melt at a median rate of about 60 K/ps, with springs to keep hot anions from pairing. r²SCAN, in an earlier build of our DFT code, then aged each by keeping whichever of over 100 local disturbances lowered it, and r²SCAN+rVV10 relaxed it to zero stress. This record uses 3 of them.", "check_against_measurements": "This film and charge haven't been checked. In the method's main check, which it missed, singly charged ions' barriers in SiO₂ and As₂Se₃ were about a quarter too low. Six looser comparisons were from 56% too low to 31% too high, and four disputed or doubtful measurements were missed by factors of 2 to 9.", "known_errors": "Cells' barriers scatter by a median 21% of their mean. A missed chain leaves a barrier too high, and a missed site too low. Searched twice as hard from another seed, 11 barriers under 2.8 eV moved by a mean of 7% (37% at worst). Higher ones are usually too high: 11 moved by a mean of 12% (39% at worst), mostly downwards. The RPA, at r²SCAN's structures, differed from 113 full shells' barriers by a mean of 4%, and VASP's r²SCAN from 14 barriers by 1%. In cells four times as large, 9 barriers at charge +1 moved by a mean of 1.4%, and 3 other saddles weren't found again. Real films have rarer and deeper traps, and other defects, than a few small cells do.", "film_alone": {"atoms_in_a_cell": {"Ga": 15, "In": 15, "O": 60, "Zn": 15}, "density_g_per_cm3": 6.12, "r²SCAN_permittivity_at_Γ_as_a_median_of_three_cells": {"static": 12.6, "optical": 3.97}, "gap_at_Γ_eV": {"r²SCAN": 1.51, "r²SCAN+rVV10": 1.47, "PBEsol": 0.96, "HSE06": 2.66, "DD-PBE0": 3.38}}, "definitions": "A cell's barrier is the highest top on the lowest chain of hops found that takes the guest from its lowest site to a site at least 10 Å away, and counts from the lowest site. The search, in r²SCAN, pulled the guest from the low sites in many directions, ran elastic bands between some of them, converged the saddles that mattered, and relaxed to both sides of each. The other methods were run only at the first site and r²SCAN's one or two highest tops, so they can miss their own highest. It's that atom's own barrier, with no field and no other defect. The charge is the whole cell's, and the barrier has no correction for its images. The film's strain energy is that of its atoms as they stand, with the guest taken away, over the untouched film. Its lasting change compares the last site with the first, each emptied and relaxed. Two of the film's atoms count as bonded up to 0.33 Å over their covalent radii's sum, unless both are Si, Ge, B or P and they share two or more N, O or C neighbours. A bond is listed as broken or made only if their distance also changes by over 0.5 Å, and a metal's contacts with metals, Si or Ge aren't listed.", "this_charge's_mean_energy_over_the_stablest_at_mid-gap_eV": {"r²SCAN": 0.0, "HSE06": 0.0}, "mean_barrier_eV": {"r²SCAN": 3.76, "r²SCAN+rVV10": 3.76, "PBEsol": 3.45, "HSE06": 3.68, "DD-PBE0": 3.69}, "methods_spread_percent_of_r²SCAN's": 8, "methods_agree_on_the_cells'_order": false, "rates": {"about": "log₁₀ of the rate a second of such a move, from each method's mean barrier, with an assumed prefactor of 10¹³ a second, no field, and the film and the charge unchanged. An error of 0.2 eV is 1.5 powers of ten at 400 °C.", "100 °C": {"r²SCAN": -37.8, "r²SCAN+rVV10": -37.8, "PBEsol": -33.6, "HSE06": -36.7, "DD-PBE0": -36.8, "r²SCAN's_slowest_and_fastest_cells": [-40.5, -35.9]}, "400 °C": {"r²SCAN": -15.2, "r²SCAN+rVV10": -15.2, "PBEsol": -12.8, "HSE06": -14.6, "DD-PBE0": -14.6, "r²SCAN's_slowest_and_fastest_cells": [-16.7, -14.1]}}, "by_cell": {"cell 1": {"search": "7 paths that a learned potential proposed, 338 pulls and 11 bands met 132 sites and 34 converged saddles, in 15,634 force calls, of which the last 5,001 gained little or nothing.", "barrier_eV": {"r²SCAN": 3.7, "r²SCAN+rVV10": 3.72, "PBEsol": 3.41, "HSE06": 3.46, "DD-PBE0": 3.48}, "r²SCAN": {"lowest_site": {"film's_bonds_changed": {"broken": {"Ga–O": 3, "In–O": 6, "Zn–O": 3}, "made": {"Ga–O": 2, "In–O": 7, "Zn–O": 3}}, "neighbours_Å": "O 2.79, O 2.82, O 2.85, O 2.90, O 2.94, O 3.04, O 3.19, O 3.61", "guest's_Bader_charge_e": 0.83, "cell's_moment_μB": 0, "film's_strain_energy_eV": 1.68, "atoms_within_3.6_Å_of_the_guest_xyz": "O 2.02 -1.81 -0.66; O -1.88 0.47 2.05; O 2.01 1.55 -1.28; O -0.69 1.19 -2.55; O -0.86 2.66 0.92; O -0.94 -2.15 -1.94; O -0.99 -2.17 2.12; Ga -2.50 -1.26 1.56; In 0.26 2.05 2.60; Ga 0.94 -2.62 -1.93; O -3.07 -1.66 -0.12; Ga -2.64 2.00 1.12; Ga 0.85 2.20 -2.59; In 3.00 -0.31 -1.86"}, "highest_top": {"distance_from_the_lowest_site_Å": 7.5, "film's_bonds_changed_since_then": {"broken": {"Ga–O": 1, "In–O": 8, "Zn–O": 5}, "made": {"Ga–O": 5, "In–O": 6, "Zn–O": 4}}, "neighbours_Å": "O 2.58, O 2.67, O 2.69, O 2.70, O 2.83, Zn 2.84, Zn 2.87, O 2.99, O 3.09, Zn 3.10", "guest's_Bader_charge_e": 0.77, "cell's_moment_μB": 0, "film's_strain_energy_eV": 3.53, "atoms_within_3.6_Å_of_the_guest_xyz": "O -0.22 -2.38 -0.97; O -1.65 0.17 -2.09; O -1.44 2.24 0.37; O -0.33 0.13 2.68; O 2.37 -1.12 1.06; Zn 1.82 -2.11 -0.50; Zn 0.61 2.80 0.01; O 2.31 1.85 0.48; Ga 1.48 -0.27 2.62; O 0.94 2.25 -1.90; Zn 1.13 0.58 -2.83; Ga -2.37 1.69 -1.31; Ga -1.73 -1.69 -2.17; O 1.69 -1.29 -2.49; Ga -1.89 1.53 2.24"}, "hops": [{"top_eV": 2.68, "top_is": "the highest point of a pull or a band, as no saddle converged", "neighbours_at_the_top_Å": "O 2.60, O 2.84, Ga 2.91, O 2.96, O 2.96, O 2.97, In 3.04, O 3.14, O 3.15, Ga 3.25, In 3.33, O 3.34", "next_site_eV": 1.85, "neighbours_there_Å": "O 2.55, O 2.84, O 2.85, O 2.94, O 2.98, Ga 3.00, Ga 3.10, O 3.13, O 3.14, O 3.17, O 3.19, In 3.20, O 3.31", "guest_moves_Å": 4.6, "film's_largest_move_Å": 1.9, "lesser_sites_passed": 6}, {"top_eV": 2.65, "neighbours_at_the_top_Å": "O 2.43, O 2.80, O 2.94, O 2.98, Ga 2.98, O 3.02, O 3.05, O 3.09, O 3.14, Ga 3.23, In 3.24, O 3.24", "next_site_eV": 2.22, "neighbours_there_Å": "O 2.65, O 2.74, Zn 2.88, O 2.95, O 3.04, Ga 3.06, O 3.09, O 3.11, O 3.19, O 3.26, O 3.27, O 3.28", "guest_moves_Å": 0.4, "film's_largest_move_Å": 1.5}, {"top_eV": 3.69, "neighbours_at_the_top_Å": "O 2.56, O 2.63, O 2.64, O 2.76, O 2.77, O 2.78, Zn 2.85, O 2.88, Ga 2.93, In 3.07, O 3.08", "next_site_eV": 2.36, "neighbours_there_Å": "O 2.60, O 2.63, O 2.66, O 2.79, Zn 2.94, O 3.19, O 3.27", "guest_moves_Å": 4.6, "film's_largest_move_Å": 2.2, "lesser_sites_passed": 2}, {"top_eV": 3.19, "neighbours_at_the_top_Å": "O 2.63, O 2.63, O 2.67, O 2.98, Zn 3.00, O 3.21, O 3.24, Zn 3.27", "next_site_eV": 2.34, "neighbours_there_Å": "O 2.68, O 2.69, O 2.76, O 2.91, O 2.98, O 3.01, Zn 3.02, Zn 3.02, O 3.05, Zn 3.08, Zn 3.16, O 3.59", "guest_moves_Å": 1.5, "film's_largest_move_Å": 1.1}, {"top_eV": 3.7, "neighbours_at_the_top_Å": "O 2.58, O 2.67, O 2.69, O 2.70, O 2.83, Zn 2.84, Zn 2.87, O 2.99, O 3.09, Zn 3.10", "next_site_eV": 2.23, "neighbours_there_Å": "O 2.69, O 2.74, O 2.74, O 2.86, Zn 2.88, In 2.94, O 3.01, O 3.08, O 3.15, O 3.19, O 3.24, O 3.30", "guest_moves_Å": 3.7, "film's_largest_move_Å": 2.0, "lesser_sites_passed": 2}, {"top_eV": 2.91, "neighbours_at_the_top_Å": "O 2.60, O 2.69, O 2.75, Zn 2.78, O 2.80, Zn 2.96, In 3.03, In 3.08, O 3.14, O 3.15, O 3.32, O 3.32", "next_site_eV": 2.84, "neighbours_there_Å": "O 2.62, O 2.69, Zn 2.79, O 2.82, O 2.96, Zn 2.97, O 3.09, O 3.15, O 3.40", "guest_moves_Å": 1.7, "film's_largest_move_Å": 1.5, "lesser_sites_passed": 1}], "film's_bonds_changed_at_the_end": {"broken": {"Ga–O": 1, "In–O": 9, "Zn–O": 4}, "made": {"Ga–O": 3, "In–O": 7, "Zn–O": 4}}, "lasting_change_in_the_film_eV": -1.17}}, "cell 2": {"search": "5 paths that a learned potential proposed, 285 pulls and 15 bands met 172 sites and 37 converged saddles, in 17,803 force calls, of which the last 2,870 gained little or nothing.", "barrier_eV": {"r²SCAN": 3.62, "r²SCAN+rVV10": 3.61, "PBEsol": 3.34, "HSE06": 3.55, "DD-PBE0": 3.56}, "r²SCAN": {"lowest_site": {"film's_bonds_changed": {"broken": {"Ga–O": 1, "In–O": 6, "Zn–O": 5}, "made": {"Ga–O": 2, "In–O": 8, "Zn–O": 4}}, "neighbours_Å": "O 2.73, O 2.81, O 2.85, O 3.09, O 3.11, O 3.13, O 3.16, Ga 3.17, Zn 3.33, Zn 3.38, O 3.39", "guest's_Bader_charge_e": 0.83, "cell's_moment_μB": 0, "film's_strain_energy_eV": 2.39, "atoms_within_3.6_Å_of_the_guest_xyz": "O 0.57 0.98 -2.48; O 2.13 1.54 0.99; O 0.08 -2.48 1.42; O -2.41 -1.93 -0.12; O -1.77 -0.84 -2.42; O 1.26 -2.43 -1.54; O -3.03 0.67 0.56; Ga -2.87 0.07 -1.34; Ga 1.72 0.92 2.67; Zn -2.17 0.84 2.38; Zn 2.90 -1.40 -1.02; O -0.07 1.34 3.12; Ga 1.00 -3.32 0.07; Ga -1.74 -2.64 1.43"}, "highest_top": {"distance_from_the_lowest_site_Å": 3.3, "film's_bonds_changed_since_then": {"broken": {"Ga–O": 1, "In–O": 6, "Zn–O": 4}, "made": {"Ga–O": 2, "In–O": 3, "Zn–O": 4}}, "neighbours_Å": "O 2.56, O 2.63, O 2.76, O 2.78, O 2.83, O 2.94, Ga 2.94, Zn 2.99, O 3.62", "guest's_Bader_charge_e": 0.81, "cell's_moment_μB": 0, "film's_strain_energy_eV": 4.65, "atoms_within_3.6_Å_of_the_guest_xyz": "O 0.69 2.46 0.21; O 0.30 -1.98 -1.71; O 2.73 0.30 0.29; O -0.94 -2.41 1.03; O -2.74 -0.45 -0.57; Ga 2.19 1.82 -0.61; O -1.83 -0.05 2.30; Ga -2.44 -1.23 1.08; Zn -2.40 1.54 -0.92; Zn 0.49 -3.06 0.03; O 1.72 1.49 -2.34; Zn 0.86 2.55 2.14"}, "hops": [{"top_eV": 1.94, "neighbours_at_the_top_Å": "O 2.59, O 2.62, O 2.76, O 2.78, O 2.83, O 3.00, O 3.25", "next_site_eV": 0.33, "neighbours_there_Å": "O 2.75, O 2.77, O 2.83, O 2.96, O 3.02, O 3.08, O 3.14, Ga 3.15, Zn 3.30, O 3.50, O 3.50", "guest_moves_Å": 0.1, "film's_largest_move_Å": 1.1, "lesser_sites_passed": 2}, {"top_eV": 2.39, "top_is": "the highest point of a pull or a band, as no saddle converged", "neighbours_at_the_top_Å": "O 2.56, O 2.63, O 2.68, Zn 2.86, O 2.91, O 2.96, O 2.98", "next_site_eV": 0.55, "neighbours_there_Å": "O 2.71, O 2.86, O 2.89, O 2.90, O 2.97, O 2.99, Zn 3.00, O 3.03, Ga 3.08, Zn 3.11, O 3.19, O 3.38", "guest_moves_Å": 0.5, "film's_largest_move_Å": 1.0, "lesser_sites_passed": 4}, {"top_eV": 3.62, "neighbours_at_the_top_Å": "O 2.56, O 2.63, O 2.76, O 2.78, O 2.83, O 2.94, Ga 2.94, Zn 2.99, O 3.62", "next_site_eV": 0.82, "neighbours_there_Å": "O 2.66, O 2.78, O 2.79, O 2.85, O 2.95, O 2.97, Ga 2.97, O 2.98, O 3.06, Zn 3.07, O 3.11, O 3.24, Zn 3.24", "guest_moves_Å": 4.2, "film's_largest_move_Å": 2.2, "lesser_sites_passed": 4}, {"top_eV": 3.56, "neighbours_at_the_top_Å": "O 2.64, O 2.71, Zn 2.72, O 2.74, Zn 2.91, O 2.95, Zn 2.96, O 2.97, O 3.00, O 3.15", "next_site_eV": 0.39, "neighbours_there_Å": "O 2.69, O 2.72, O 2.79, O 2.80, O 2.92, Zn 2.92, O 2.94, Zn 2.98, Zn 3.05, O 3.06, Zn 3.15, In 3.18, O 3.23, O 3.38", "guest_moves_Å": 3.7, "film's_largest_move_Å": 2.5, "lesser_sites_passed": 3}, {"top_eV": 3.21, "neighbours_at_the_top_Å": "O 2.72, O 2.82, O 2.84, O 2.85, O 2.87, O 2.92, Zn 3.01, O 3.10, Zn 3.11, O 3.30, O 3.33", "next_site_eV": 0.96, "neighbours_there_Å": "O 2.85, O 2.90, O 2.98, O 3.03, Zn 3.06, O 3.07, Zn 3.08, O 3.09, O 3.14, O 3.22, O 3.59", "guest_moves_Å": 7.6, "film's_largest_move_Å": 2.5, "lesser_sites_passed": 12}, {"top_eV": 2.6, "neighbours_at_the_top_Å": "O 2.67, O 2.69, O 2.81, O 2.82, O 2.95, Zn 3.04, O 3.06", "next_site_eV": 1.92, "neighbours_there_Å": "O 2.73, O 2.76, O 2.81, O 2.83, O 2.88, O 2.92, O 2.95, O 3.12, Zn 3.16, O 3.45", "guest_moves_Å": 2.6, "film's_largest_move_Å": 1.7, "lesser_sites_passed": 2}], "film's_bonds_changed_at_the_end": {"broken": {"Ga–O": 3, "In–O": 11, "Zn–O": 9}, "made": {"Ga–O": 2, "In–O": 13, "Zn–O": 7}}, "lasting_change_in_the_film_eV": 0.17}}, "cell 3": {"search": "11 paths that a learned potential proposed, 318 pulls and 12 bands met 140 sites and 54 converged saddles, in 15,851 force calls, of which the last 4,699 gained little or nothing.", "barrier_eV": {"r²SCAN": 3.96, "r²SCAN+rVV10": 3.95, "PBEsol": 3.6, "HSE06": 4.02, "DD-PBE0": 4.03}, "r²SCAN": {"lowest_site": {"film's_bonds_changed": {"broken": {"Ga–O": 1, "In–O": 1, "Zn–O": 2}, "made": {"Ga–O": 1}}, "neighbours_Å": "O 2.77, O 2.77, O 2.87, O 3.02, O 3.04, Zn 3.05, O 3.09, O 3.10, Zn 3.19, O 3.21, O 3.34, O 3.38", "guest's_Bader_charge_e": 0.82, "cell's_moment_μB": 0, "film's_strain_energy_eV": 1.24, "atoms_within_3.6_Å_of_the_guest_xyz": "O 1.58 2.27 -0.14; O -2.00 -0.06 1.92; O 1.30 -0.20 -2.55; O 2.93 -0.73 -0.20; O 0.54 -2.90 -0.71; Zn 1.49 1.66 -2.09; O -2.15 -2.01 -0.95; O -0.98 -2.32 1.81; Ga -2.57 -1.55 0.84; Zn -0.60 -2.36 -2.05; O -0.83 3.03 0.71; O 0.51 0.89 3.18; In 0.85 2.64 1.93; O -1.98 0.93 -2.58; Ga 2.73 -1.18 -1.99"}, "highest_top": {"distance_from_the_lowest_site_Å": 10.2, "film's_bonds_changed_since_then": {"broken": {"Ga–O": 3, "In–O": 6, "Zn–O": 5}, "made": {"Ga–O": 5, "In–O": 7, "Zn–O": 7}}, "neighbours_Å": "O 2.67, O 2.77, O 2.80, O 2.93, O 3.03, O 3.16, In 3.21, O 3.49", "guest's_Bader_charge_e": 0.82, "cell's_moment_μB": 0, "film's_strain_energy_eV": 4.91, "atoms_within_3.6_Å_of_the_guest_xyz": "O -0.14 2.37 1.22; O 2.75 -0.01 -0.36; O -0.92 -2.49 0.87; O 1.27 -1.77 -1.96; O -2.31 -0.20 1.96; O 0.31 0.49 -3.10; Zn 2.56 1.90 0.03; In -2.07 1.85 1.58; In -0.61 -1.50 -2.77; Zn 2.26 0.00 -2.33; Ga -1.33 -1.64 2.48; Zn 2.23 -2.55 -0.48; O -2.36 -1.85 -1.78; Ga -0.45 3.53 -0.23"}, "hops": [{"top_eV": 0.77, "neighbours_at_the_top_Å": "O 2.73, O 2.73, O 2.88, Zn 2.90, O 2.91, O 3.05, O 3.07, O 3.07, O 3.14, O 3.60", "next_site_eV": 0.25, "neighbours_there_Å": "O 2.73, O 2.81, O 2.90, O 2.96, Zn 2.96, O 2.99, O 3.03, O 3.41, O 3.43", "guest_moves_Å": 0.6, "film's_largest_move_Å": 1.1, "lesser_sites_passed": 1}, {"top_eV": 2.98, "neighbours_at_the_top_Å": "O 2.59, Ga 2.73, O 2.74, O 2.77, O 2.83, Ga 2.86, O 2.89, O 2.94, Zn 3.03, O 3.23", "next_site_eV": 2.14, "neighbours_there_Å": "O 2.69, O 2.70, O 2.71, O 2.78, Ga 2.84, O 2.88, Ga 2.92, O 2.93, Zn 2.97, O 3.11, O 3.29, O 3.32", "guest_moves_Å": 4.1, "film's_largest_move_Å": 1.7, "lesser_sites_passed": 1}, {"top_eV": 2.9, "neighbours_at_the_top_Å": "O 2.66, O 2.77, O 2.79, O 2.83, O 2.88, Ga 2.90, Ga 2.96, O 3.01, O 3.03, Zn 3.13, O 3.40", "next_site_eV": 1.83, "neighbours_there_Å": "O 2.74, O 2.83, O 2.84, O 2.85, O 2.90, O 2.97, Zn 3.08, Ga 3.17, O 3.23, Zn 3.33, O 3.56", "guest_moves_Å": 0.6, "film's_largest_move_Å": 1.8, "lesser_sites_passed": 1}, {"top_eV": 3.89, "neighbours_at_the_top_Å": "O 2.63, O 2.73, O 2.75, O 2.86, O 2.92, Zn 2.96, O 2.97, O 3.57", "next_site_eV": 1.97, "neighbours_there_Å": "O 2.60, O 2.71, O 2.73, O 2.78, Ga 3.06, O 3.10, In 3.13, O 3.15, O 3.21, O 3.27, O 3.33, O 3.41", "guest_moves_Å": 2.8, "film's_largest_move_Å": 2.6, "lesser_sites_passed": 6}, {"top_eV": 3.33, "neighbours_at_the_top_Å": "O 2.70, O 2.71, O 2.82, Zn 2.83, O 2.88, O 2.93, O 2.94, O 3.06, Zn 3.08, O 3.28, O 3.44", "next_site_eV": 1.68, "neighbours_there_Å": "O 2.76, Zn 2.83, O 2.94, O 2.94, O 2.94, O 2.95, O 3.00, O 3.05, O 3.06, O 3.14", "guest_moves_Å": 2.7, "film's_largest_move_Å": 2.7, "lesser_sites_passed": 4}, {"top_eV": 3.96, "neighbours_at_the_top_Å": "O 2.67, O 2.77, O 2.80, O 2.93, O 3.03, O 3.16, In 3.21, O 3.49", "next_site_eV": 1.14, "neighbours_there_Å": "O 2.77, O 2.79, O 2.86, O 2.92, O 2.93, Ga 3.07, Zn 3.10, O 3.12, O 3.15, O 3.20, O 3.60", "guest_moves_Å": 4.2, "film's_largest_move_Å": 2.1, "lesser_sites_passed": 3}], "film's_bonds_changed_at_the_end": {"broken": {"Ga–O": 3, "In–O": 3, "Zn–O": 5}, "made": {"Ga–O": 4, "In–O": 6, "Zn–O": 5}}, "lasting_change_in_the_film_eV": 0.54}}}, "doubts": ["Some of these results are doubtful; see the notes after them."], "notes_on_the_results": {"doubts": ["In cell 3 the guest leaves the film damaged, so a lower way probably exists, which may be a collective one."]}, "run_times": ["further relaxations at one charge, in r²SCAN at the searches' cutoff, in our DFT code, 3 runs (106 atoms): 982 to 1,120 s each on 8 vCPUs (AMD EPYC).", "a stretch of the search for hops, in r²SCAN at the searches' cutoff, in our DFT code, 11 runs (106 atoms): 554 to 7,819 s each on 16 vCPUs (AMD EPYC, AMD EPYC 9755, Intel Xeon, Intel Xeon 6975P-C).", "searches for saddles and their ends with a learned potential, and not DFT, 6 runs (106 atoms): 319 to 1,028 s each on one shared H100.", "saddles from proposed paths, in r²SCAN at the searches' cutoff, in our DFT code, 3 runs (106 atoms): 4,000 to 6,925 s each on 8 vCPUs (AMD EPYC).", "single points in r²SCAN, with the search for lower states, in our DFT code, 12 runs (105 to 106 atoms): 49 to 421 s each on 8 vCPUs (AMD EPYC, AMD EPYC 9755, Intel Xeon).", "single points in r²SCAN, then r²SCAN+rVV10, then PBEsol, with the search for lower states, in our DFT code, 9 runs (106 atoms): 83 to 240 s each on 8 vCPUs (AMD EPYC, AMD EPYC 9755, Intel Xeon, Intel Xeon 6975P-C).", "single points in HSE06, then DD-PBE0, with the search for lower states, in our DFT code, 6 runs (106 atoms): 322 to 1,241 s each on 16 vCPUs (AMD EPYC, Intel Xeon).", "relaxations of the film with the guest taken out, in r²SCAN at the searches' cutoff, in our DFT code, 3 runs (105 atoms): 225 to 383 s each on 4 vCPUs (AMD EPYC, AMD EPYC 9755, Intel Xeon).", "bands that could complete a lower chain, in r²SCAN at the searches' cutoff, in our DFT code (106 atoms): 46 s on one H100.", "a stretch of the search for hops, in r²SCAN at the searches' cutoff, in our DFT code (106 atoms): 888 s on one H100.", "single points in HSE06, then DD-PBE0, with the search for lower states, in our DFT code, 3 runs (106 atoms): 31 to 39 s each on one H100."]}